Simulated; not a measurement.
{"formula": "WSe2", "space_group": "P6_3/mmc", "property": "point defect", "of": {"defect": "Nb on W's site"}, "method": {"name": "DD-RSH-CAM supercell at one k-point, with the atoms relaxed from where r²SCAN+rVV10 left them after a search in PBEsol, and corrected for its size, with r²SCAN+rVV10's changes of energy in a larger supercell of 114 atoms", "program": "VASP 6.6.1, with our DFT code for the band gap and the permittivities, and pydefect 0.10.1 for the correction", "known_error": "Four deep acceptors' levels were 0.4 to 1.2 eV deeper than measured; those tests had no larger supercell and no relaxation in the hybrid."}, "notes": ["Charges from +1 to −1 were calculated, in a supercell of 54 atoms whose images lie 9.9 Å apart. There, at one mean-value k-point, away from Γ, VASP relaxed ten defect structures with PBEsol, and then, with r²SCAN+rVV10, the best at each charge that the defect held. A relaxation stops, often at its first step in the second functional, once it is predicted to gain under 4 meV more in the first or 8 meV in the second, and that gain is counted. One that runs out of steps may have up to 50 meV left. The size correction (after Kumagai and Oba) uses a static permittivity of 6.4 to 14.6 by axis.", "Where Nb has a partly filled d or f shell, its levels are less sure, since its starting structures and spins are r²SCAN's, and a hybrid too can misplace such a shell.", "Only the nearest neighbours are listed, so longer bonds may be left out.", "The remaining notes are on the crystal's structure and ground state.", "The gap in r²SCAN+rVV10 is typically 20 to 30% too narrow, by our tests."], "caution": "Some of these results are doubtful; see the notes after them.", "structure": {"cell": {"a": 3.3, "c": 13.149}, "sites": [["W", "2c", "1/3", "2/3", 0.25], ["Se", "4f", "1/3", "2/3", 0.6233]], "relaxed_in": "r²SCAN+rVV10", "starting_structure": "a measured one from the Crystallography Open Database"}, "values": {"host_band_gap_eV": 1.52, "stable_charges": [0, -1], "transition_levels": [{"charges": "0/-1", "above_valence_band_eV": null, "below_conduction_band_eV": null}]}, "ground_state": {"method": "r²SCAN+rVV10", "program": "our DFT code", "energy_above_hull_meV_per_atom": 0, "magnetic_order": "none"}, "notes_on_the_results": {"notes": ["VASP then relaxed the perfect cell and three of the defect's structures in DD-RSH-CAM, on the same lattice but without dispersion forces. The perfect cell's atoms moved by up to 0.02 Å, which gained 0.21 eV, and the defect's structures were given the same moves beforehand. The valence-band top is the perfect cell's highest level, moved by r²SCAN's step from its k-point to the true top. The gap of 1.52 eV is DD-RSH-CAM's by our DFT code on r²SCAN's structure, plus the 0.02 eV by which relaxing widened it at the cell's k-point. These values leave out spin–orbit coupling, which narrows the ground state's gap by 0.08 eV. DD-RSH-CAM's share of exact exchange falls from 100% at short range to 8% at long range, which is the inverse of the crystal's electronic permittivity, and is half way between at 0.4 Å. Where a band edge is made of d levels whose shell isn't full, DD-RSH-CAM's gap can be far too wide: by 1 to 3 eV in the monoxides from MnO to NiO (Liu et al., 2020, J. Phys.: Condens. Matter 32, 015502). In our tests it is 0.7 eV too wide in TiO₂, whose shell is empty, and in LiCoO₂, whose cobalt has no moment, it is 6.5 eV where HSE06 gives 4.2.", "A carrier is widely spread in the hybrid. In so small a cell its exchange with itself and the size correction then make its level too deep, so that isn't settled. In our tests such acceptors came out 0.15 to 0.35 eV deeper than measured.", "With r²SCAN+rVV10, VASP also relaxed the states that are stable or nearly so in a larger supercell, of 114 atoms whose images lie 14.4 Å apart, and corrected them likewise. That changed their energies by −0.05 eV at +1, −0.05 eV at 0 and −0.05 eV at −1. DD-RSH-CAM wasn't run in that cell, and its energies at those charges are given the same changes.", "As the Fermi level rises through the gap, the defect's charge goes from 0 to −1. (0/−1) isn't settled, and came out 0.25 eV above the valence-band top and 1.27 eV below the conduction-band bottom. No positive state was found to be stable in the gap (though the crossing (+1/0) lies only 0.05 eV inside the valence band).", "Counting from the valence-band top, the study from r²SCAN+rVV10's energies, in HSE06's gap of 1.5 eV, has (0/−1) shallow, about 0.093 eV from the valence-band top by a hydrogen-like model.", "At a charge of 0, with one unpaired electron, it has 6 Se at 2.55 Å, where W had 6 Se at 2.51 Å. At a charge of −1, it has 6 Se at 2.56 Å, where W had 6 Se at 2.51 Å.", "The defect's own relaxation in DD-RSH-CAM gained 0.00 eV at +1, 0.00 eV at 0 and 0.00 eV at −1. At a charge of 0 a carrier has a wide orbital, which in so small a cell gains up to 0.15 eV too much by exchange with itself, so it may be bound that much less.", "The following capture's numbers are only for information, and aren't settled, since its level isn't. At a charge of 0 the defect can capture an electron from the conduction-band bottom, which frees 1.27 eV. The atoms then move, by 0.4 amu^½ Å in mass-weighted distance, and give 0.01 eV to phonons, so the emission peaks at 1.26 eV. They relax too little within the cell for the phonons' energy to be told from noise, but by a classical estimate the band is 0.05 eV wide at half its height at 300 K. The two states' parabolas cross 39.7 eV up, which is the classical barrier to capture without light. Any error in DD-RSH-CAM's gap passes into these energies."]}, "run_times": {"this_property": ["Our DFT code, r²SCAN DFPT permittivity and Born charges with their ground state (6 atoms, 128 k-points, 128-point k-mesh for the density and further k-points of its own for the field's response): 41 s on 4 vCPUs (Intel Xeon).", "Our DFT code, RPA@r²SCAN dielectric matrix at one q-point with its ground state (6 atoms, 9 k-points, 1,113 empty bands, 150 eV screening cutoff): 21 s on 16 vCPUs (Intel Xeon).", "Our DFT code, DD-RSH-CAM single point (6 atoms, 128 k-points): 33 s on 16 vCPUs (Intel Xeon).", "Our DFT code, DD-RSH-CAM's screened stand-in single point with band energies (6 atoms, 128 k-points, bands at 3 k-points): 23 s on 16 vCPUs (AMD EPYC).", "Our DFT code, r²SCAN single point, 2 runs (6 atoms): 4 s (363 k-points) and 6 s (98 k-points) on 4 vCPUs.", "Our DFT code, r²SCAN single point with band energies, 3 runs (6 atoms): from 4 s (98 k-points, bands at 27 k-points) to 15 s (243 k-points, bands at 4 k-points) on 4 vCPUs, summing to 28 s.", "Our DFT code, HSE06 single point with band energies (6 atoms, 128 k-points, bands at 3 k-points): 21 s on 16 vCPUs (AMD EPYC).", "Our DFT code, r²SCAN DFPT Γ-point phonons, permittivity and Born charges with their ground state (6 atoms, 128 k-points, 128-point k-mesh for the density and further k-points of its own for the field's response): 44 s on 4 vCPUs (AMD EPYC 9R45).", "pydefect, finite-size charge corrections, 16 runs: 2 to 4 s each on 4 vCPUs, summing to 36 s.", "Its runs, timed or not, include those on the perfect crystal, and the semilocal search for the defect's structures."]}}